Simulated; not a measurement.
{"what": "One Ar atom of 50 eV hits TiN(111), with a full layer of NH in the places of the next N, along the normal, as an ion from a plasma would", "aimed_at": "point 1 of an evenly scattered sequence", "series": "Other records change one of the energy, the projectile, the angle, the aim and the surface.", "method": "Born–Oppenheimer dynamics on r²SCAN forces from plane-wave PAW DFT in VASP, at a cutoff of 400 eV, with the PAW files Ti_sv_GW, N_GW_new, H_GW, O_GW_new and Ar_GW, the Γ point, Gaussian smearing of 0.2 eV and no dipole correction. Our script moved the atoms by velocity Verlet, with a varying time step. The slab was relaxed in r²SCAN, to forces of 0.04 eV/Å, and starts at rest, with no thermal or zero-point motion. The Ar arrives as a neutral atom with 50 eV far from the surface, and stands for an ion that has been neutralised on its way in. The atoms at the slab's back are on weak springs, with friction and a mass of at least 16 daltons, so that they take up the shock as a deep solid would. Atoms over 5.1 Å to the side of the first contact have a weaker friction, which takes up what would have spread sideways, unless the projectile has touched them or they're off their sites. Spin-polarised states are tried as atoms come loose, but only for H and for those with two or more unpaired electrons when free, and not always for fast ones, which can be taken out from 1 Å beyond a bond's length. If a trial's state is lower, and the atom or group that gains the moment is loose, that gets the difference back as motion, having been pulled back by too high a state. Otherwise the difference is lost. Whatever comes clear of the slab is taken out of the cell, and its energy is corrected for the rest of its way by calculating it and the slab apart. The run ends 60 fs after the last atom had 1 eV or was on its way out, or at a limit of time or steps. It goes on for up to 510 fs after the hardest collision while a halogen, or a projectile heavier than He, is driven in and most of the energy is potential, since it may then rebound. If a bond has changed, an atom other than H is over 2 Å from its place, or the slab has gained or lost an atom, it's then relaxed with its back held, which is a sudden quench.", "surface": "The slab was cut from the bulk crystal, with 7 atomic layers, of which 4 are Ti. The lowest 3 are held at the bulk's places. A held layer of O covers its back. The full, ordered layer is an idealised ending. For this impact it was repeated sideways, to 1.75 times the area. The cell is Ti₈₄N₈₄O₂₁H₂₁, over 162 Å², and 10.4 Å thick. Here only 63 atoms count as its back, and the rest are free.", "known_errors": "This is one trajectory, and no yield or mean. The first collision changes smoothly with the aim and the energy, but what leaves and what damage stays can change wholly with a shift of a few tenths of an Å, as a real surface's vibrations would bring. The surface is undamaged, where one under a plasma is soon disordered. The electrons stay in their ground state, so an ion's neutralisation energy and any heating of the electrons are left out. Along the part of its path that lies no more than 1 Å outside the slab, Lindhard and Scharff's formula puts the projectile's loss to them at 3.0 eV (6% of its energy), which is only a rough guide for so slow an atom. The usual cells' sizes and frictions were tested with the learned potential NEP89 and a ZBL repulsion, on 780 impacts of Ar at 25 to 75 eV on 13 surfaces, against cells of about 800 to 1,500 atoms, which for the amorphous ones were wider but no deeper. The projectile's fate was the same in 97%, and the energy that it kept differed by a mean 0.4% of the impact's. Where either cell lost an atom off its top, both lost as many in about 70%. The counts of broken bonds differed by 28% of their mean. This sort of impact hasn't been checked against measurements.", "depths": "Depths count down from the host's top, which is the highest atom of its own elements in the slab at rest, outside any loose molecule, and are negative above that. Bonds are judged by distance.", "first_atoms_near_the_line_of_flight_in_r²SCAN": [{"atom": "H", "depth_Å": -1.02, "off_the_line_by_Å": 1.44, "bonded_to": "1 N", "its_shortest_bond_Å": 1.02, "Bader_charge_e": 0.48}, {"atom": "H", "depth_Å": -1.02, "off_the_line_by_Å": 1.54, "bonded_to": "1 N", "its_shortest_bond_Å": 1.02, "Bader_charge_e": 0.48}, {"atom": "N", "depth_Å": 0.0, "off_the_line_by_Å": 1.44, "bonded_to": "3 Ti and 1 H", "its_shortest_bond_Å": 1.02, "Bader_charge_e": -1.55}, {"atom": "N", "depth_Å": 0.0, "off_the_line_by_Å": 1.54, "bonded_to": "3 Ti and 1 H", "its_shortest_bond_Å": 1.02, "Bader_charge_e": -1.55}], "outcome_in_r²SCAN": "The Ar is reflected, and keeps 6.92 eV (13.8% of its energy). Nothing else leaves within 349 fs. No bond is left broken or new.", "the_trajectory_in_r²SCAN": {"fs": 349, "steps": 252, "the_projectile's_greatest_depth_Å": 0.52, "its_closest_approaches_Å": {"H": 1.74, "N": 1.77, "Ti": 1.5}, "what_came_clear": [{"what": "Ar", "through": "the top", "clear_after_fs": 192, "kinetic_energy_far_away_eV": 6.92, "degrees_from_the_normal": 27, "turned_by_degrees": 153, "cost_of_the_rest_of_its_way_when_taken_out_eV": 0.03}], "greatest_kinetic_energy_of_one_of_the_slab's_atoms_eV": {"Ti": {"in_the_trajectory": 15.76, "from_a_head-on_collision_of_two_free_atoms": 49.59}, "N": {"in_the_trajectory": 2.61, "from_a_head-on_collision_of_two_free_atoms": 38.44}, "H": {"in_the_trajectory": 0.71, "from_a_head-on_collision_of_two_free_atoms": 4.8}}, "where_the_energy_is_at_the_end_eV": {"the_motion_of_all_that_left": 6.92, "the_motion_of_all_that_stayed": 10.25, "potential_energy": 13.34, "taken_up_by_friction": 18.53, "lost_by_the_total's_error": 0.97}, "some_steps": {"columns": ["fs", "the projectile's depth, Å", "its kinetic energy, eV", "its nearest atom, Å", "the slab's kinetic energy, eV", "the potential energy, eV"], "rows": [[0.8, -3.64, 50.03, "H 2.99", 0.0, -0.03], [5.0, -2.99, 49.98, "H 2.45", 0.0, 0.03], [9.2, -2.34, 49.34, "H 1.98", 0.01, 0.67], [13.4, -1.7, 46.47, "H 1.74", 0.33, 3.25], [17.7, -1.08, 39.66, "N 1.89", 1.87, 8.54], [23.3, -0.36, 26.68, "Ti 1.69", 4.98, 18.39], [27.6, 0.04, 12.12, "Ti 1.50", 10.52, 27.51], [31.7, 0.26, 7.81, "Ti 1.70", 19.64, 22.52], [78.5, 0.11, 1.24, "H 2.31", 10.58, 37.36], [132.8, -1.43, 4.54, "H 2.25", 15.26, 24.68], [170.3, -3.17, 6.85, "H 2.43", 18.57, 16.18], [192.3, -4.3, 6.95, "H 3.44", 15.35, 17.61], [233.8, null, null, null, 14.65, 15.53], [314.4, null, null, null, 11.17, 14.18]]}}, "the_hardest_collision": {"about": "The step with the greatest force on the projectile, before anything had left. Its potential energy counts from the slab at rest and the projectile far away, and is a single point in each method on r²SCAN's structures. ", "fs": 27.6, "depth_Å": 0.04, "nearest_atom": "Ti", "distance_Å": 1.5, "r²SCAN_force_eV_per_Å": 51.7, "the_projectile's_kinetic_energy_eV": 12.12, "potential_energy_eV": {"r²SCAN": 27.51, "r²SCAN+rVV10": 27.27, "PBEsol": 25.73, "RPBE": 28.17}, "the_methods'_spread": "2.44 eV, which is 5% of the impact's energy"}, "starting_structure": {"about": "36 atoms at and beneath the first contact, relaxed in r²SCAN. All places are in Cartesian Å, with x and y from the aim, and z from the host's top. The line of flight crosses x = y = 0 at z = 3.01.", "cell": [[12.934, -4.481, 0.0], [10.347, 8.961, 0.0], [0.0, 0.0, 24.4]], "atoms": ["H -1.25 -0.73 1.02", "H 1.34 0.76 1.02", "H -1.25 2.25 1.02", "H 1.34 -2.23 1.02", "H -3.83 0.76 1.02", "H -1.25 -3.72 1.02", "H 1.34 3.75 1.02", "H 3.93 -0.73 1.02", "N -1.25 -0.73 0.00", "N 1.34 0.76 0.00", "N -1.25 2.25 0.00", "N 1.34 -2.23 0.00", "N -3.83 0.76 0.00", "N -1.25 -3.72 0.00", "N 1.34 3.75 0.00", "N 3.93 -0.73 0.00", "N -3.83 -2.23 0.00", "Ti -0.38 0.76 -1.07", "Ti -0.38 -2.23 -1.07", "Ti 2.20 -0.73 -1.07", "Ti -2.97 -0.73 -1.07", "Ti 2.20 2.25 -1.07", "Ti -2.97 2.25 -1.07", "Ti -0.38 3.75 -1.07", "Ti 2.20 -3.72 -1.07", "N 0.48 -0.73 -2.31", "N -2.11 0.76 -2.31", "N 0.48 2.25 -2.31", "N -2.11 -2.23 -2.31", "N 3.07 0.76 -2.31", "N 0.48 -3.72 -2.31", "N 3.07 -2.23 -2.31", "Ti -1.25 -0.73 -3.52", "Ti 1.34 0.76 -3.52", "Ti -1.25 2.25 -3.52", "Ti 1.34 -2.23 -3.52"]}, "run_times": ["r²SCAN relaxation in VASP (210 atoms): 7,423 s on 32 vCPUs (AMD EPYC).", "single points of a free atom or molecule in VASP, in several spin states (r²SCAN) (1 atoms): 32 s on 16 vCPUs (AMD EPYC).", "a leg of a r²SCAN trajectory in VASP, 8 runs (211 atoms): 1,431 to 12,482 s each on 32 vCPUs (AMD EPYC, Intel Xeon).", "single points in VASP (r²SCAN, r²SCAN+rVV10, PBEsol, RPBE), 2 runs (210 to 211 atoms): 1,435 to 1,490 s each on 32 vCPUs (AMD EPYC).", "single points of a free atom or molecule in VASP, in several spin states (r²SCAN, r²SCAN+rVV10, PBEsol, RPBE) (1 atoms): 54 s on 16 vCPUs (AMD EPYC).", "r²SCAN relaxation in VASP, after an impact (210 atoms): 8,633 s on 32 vCPUs (Intel Xeon).", "r²SCAN single point in VASP, with Bader's charges by critic2 (210 atoms): 1,642 s on 32 vCPUs (AMD EPYC)."]}